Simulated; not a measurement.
{"formula": "ErOsB4", "space_group": "Pbam", "property": "Mössbauer parameters", "of": {"nucleus": "189Os"}, "method": {"name": "r²SCAN", "program": "our DFT code", "known_error": "These runs use's own PAW data, which differ from the ground state's."}, "notes": ["The parameters are for atoms at rest. Velocities are for the γ ray of 36.2 keV. The coupling is eQVzz, for the ground level's tabulated quadrupole moment Q of +860 mb (Stone, IAEA, INDC(NDS)-0833, 2021).", "The isomer shift is against a source of ¹⁸⁹Ir, from the density at the nucleus by a straight line that is fitted to the measured shifts of 5 sites. So few sites, none of them in an alloy, make the known error itself unsure, and three of them are complex ions, which we calculated in salts of our own choice. We haven't compared this nucleus's calculated couplings with measured ones. Any hyperfine field from the 4f moments of Er is left out.", "Spin–orbit coupling is left out, which can move the gradients at and beside Os. In our tests it moved some heavy elements' by next to nothing, and Bi's in Bi₂Se₃ by over half.", "The remaining notes are on the crystal's structure and ground state.", "Er is calculated as trivalent, with its 4f electrons held in the core, so their moment and levels are left out. Its PAW file is pslibrary's, regenerated with an added f projector that was set by agreement with VASP.", "The ground state's values with spin–orbit coupling are our DFT code's without it, plus the changes that VASP finds in r²SCAN, since our DFT code can't add it with our PAW files that hold 4f electrons in the core."], "values": {"sites": {"Os": {"isomer_shift_mm_per_s": 0.12, "quadrupole_coupling_mm_per_s": 4.79, "Vzz_1e21_V_per_m2": 6.72, "asymmetry": 0.57, "Vzz_axis": "along c"}}}, "structure": {"cell": {"a": 5.925, "b": 11.461, "c": 3.547}, "sites": [["Er", "4g", 0.1284, 0.1501, 0], ["Os", "4g", 0.1416, 0.4063, 0], ["B", "4h", 0.0246, 0.6917, 0.5], ["B", "4h", 0.1127, 0.547, 0.5], ["B", "4h", 0.136, 0.9702, 0.5], ["B", "4h", 0.2099, 0.8142, 0.5]], "relaxed_in": "r²SCAN", "starting_structure": "a calculated one from the Materials Project"}, "ground_state": {"method": "r²SCAN", "program": "our DFT code", "energy_above_hull_meV_per_atom": 0, "magnetic_order_without_4f_moments": "none"}, "notes_on_the_results": {"notes": ["By Löwdin's projections in our DFT code, Os's d orbitals hold 6.78 electrons, and dxy + dx²−y² − (dxz + dyz)/2 − dz² is +0.26, with z along the axis of Vzz. These counts move charge from anions to cations, so they compare only between sites with like neighbours, and to about 0.03 electron. A positive imbalance makes Vzz more positive, but uneven p orbitals, which aren't counted, often outweigh it."]}, "run_times": {"this_property": ["Our DFT code, r²SCAN single point with electric field gradients (24 atoms, 810 k-points): 2.8 min on 4 vCPUs (Intel Xeon).", "Our DFT code, r²SCAN single point with electric field gradients on a coarser k-mesh as a check (24 atoms, 360 k-points): 62 s on 4 vCPUs (Intel Xeon).", "Our DFT code, r²SCAN single point (24 atoms, 360 k-points): 21 s on 16 vCPUs (AMD EPYC).", "Together these used 21 vCPU-minutes."]}}